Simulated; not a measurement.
{"formula": "Cr3CoAs4", "space_group": "P2/m", "property": "relaxed structure and formation energy", "method": {"name": "r²SCAN", "program": "dft", "known_error": "On magnetic metals in our tests, it missed measured formation enthalpies by 0.08 eV per atom and volumes by 2% on average. Its competing phases and elements may have used any of our builds. Put on one zero, their energies agreed within 0.13 meV per atom in nine of ten, but about one magnetic run in fifty ended in another state."}, "notes": ["A learned potential took the relaxation's first steps, and DFT finished it. No distortion of lower symmetry was looked for, except any that an order of spins or orbitals brings, so the crystal may be unstable against one.", "The hull is built from a list of measured and predicted phases of these elements, in the same method. Most of those were relaxed by a learned potential and then loosely by DFT, which in a few left the potential's cell as it was.", "In our tests the cohesive energies of 22 transition metals missed by 0.4 eV per atom on average, and a compound carries its elements' errors in proportion.", "The states at the Fermi level are averaged over about 0.1 eV.", "A label such as Cr1 counts that element's sites, in the structure's order.", "Our list of phases has no other structure of this formula, so none was compared.", "r²SCAN puts the magnetic metals Cr, Fe and Co too low in energy beside many of their compounds, so one that has been made can seem unstable, most of all where that element is among its competing phases. In our tests, the formation energies of CoSb, Co₂P, Zr₂Co, HfCo₂, FeGe, FeSi and Cr₃Si lay about 0.1 to 0.2 eV per atom above measured ones, but those of Pt's alloys with Cr or Fe (CrPt₃, FePt, FePt₃ and Fe₃Pt) lay about as far below.", "r²SCAN can give a metal moments that are too large, or that the real one lacks, and can choose the wrong order.", "r²SCAN's large moments on Cr made several metals' volumes over 5% too large in our tests."], "caution": "Some of these results are doubtful; see the notes after them.", "values": {"formation_energy_eV_per_atom": -0.318, "energy_above_hull_meV_per_atom": 37, "cohesive_energy_eV_per_atom": 3.65, "band_gap_eV": 0.0, "states_at_fermi_level_per_eV_per_atom": 0.39, "unenhanced_sommerfeld_coefficient_mJ_per_K2_per_mol_of_atoms": 0.93, "density_g_per_cm3": 6.7, "volume_Å3_per_atom": 15.94, "magnetic_order": "ferrimagnetic", "kind_of_order_is_decided_in_this_method": true, "net_moment_μB_per_formula_unit": 3.76, "dimensions_of_bonding": 3, "is_polar": false, "nearest_neighbours_Å": {"Co–As": 2.46, "Cr–As": 2.51}, "neighbours": {"Cr1": "6 As (4 at 2.56 and 2 at 2.62 Å) and 2 Cr at 2.69 Å [CrAs₆ octahedron, angles 86 to 94°]", "Cr2": "6 As (2 at 2.51 and 4 at 2.52 Å) and 2 Cr at 2.69 Å [CrAs₆ octahedron, angles 83 to 97°]", "Cr3": "6 As (2 at 2.52 and 4 at 2.55 Å) and 2 Co at 2.69 Å [CrAs₆ octahedron]", "Co": "6 As (4 at 2.46 and 2 at 2.47 Å) and 2 Cr at 2.69 Å [CoAs₆ octahedron, angles 83 to 97°]", "As1": "2 Co at 2.46 Å and 4 Cr (1 at 2.51, 2 at 2.55 and 1 at 2.62 Å)", "As2": "1 Co at 2.47 Å and 5 Cr (3 at 2.52 and 2 at 2.56 Å)"}, "shortest_distances_of_other_pairs_Å": {"Co–Co": 3.69}, "lowest_mixture_of_other_formulas": [{"formula": "CrAs", "space_group": "P6_3/mmc", "share_of_atoms": 0.75, "formation_energy_eV_per_atom": -0.404, "structure_is_from": "the Materials Project"}, {"formula": "CoAs2", "space_group": "P2_1/c", "share_of_atoms": 0.188, "formation_energy_eV_per_atom": -0.277, "structure_is_from": "the Materials Project"}, {"formula": "Co", "share_of_atoms": 0.062}], "energy_above_that_mixture_meV_per_atom": 37}, "structure": {"cell": {"a": 5.377, "b": 3.693, "c": 6.422, "beta": 90.19}, "sites": [["Cr", "1a", 0, 0, 0], ["Cr", "1d", 0.5, 0, 0], ["Cr", "1f", 0, 0.5, 0.5], ["Co", "1h", 0.5, 0.5, 0.5], ["As", "2m", 0.267, 0, 0.6598], ["As", "2n", 0.2575, 0.5, 0.1735]], "relaxed_in": "r²SCAN", "before_relaxation": {"source": "a calculated one, made by putting other elements into a structure from the Materials Project or the Crystallography Open Database and relaxing it with the learned potential PET-OMat", "space_group": "Pm", "cell": {"a": 5.495, "b": 3.553, "c": 6.11, "beta": 90.37}, "sites": [["Cr", "1a", 0, 0, 0], ["Cr", "1a", 0.496, 0, 0.9018], ["Cr", "1b", 0.0088, 0.5, 0.3999], ["Co", "1b", 0.5043, 0.5, 0.496], ["As", "1a", 0.3088, 0, 0.2877], ["As", "1a", 0.7902, 0, 0.6109], ["As", "1b", 0.2001, 0.5, 0.7775], ["As", "1b", 0.7035, 0.5, 0.118]]}}, "notes_on_the_results": {"notes": ["The crystal's relaxation began in space group Pm with 8 atoms in the primitive cell, and ended within 0.03 Å of the higher symmetry of space group P2/m.", "Through its 6 As, Cr1 shares faces with 2 Cr, edges with 6 Cr, and corners with 4 Cr (Cr–As–Cr 128°) and 8 Co. Through its 6 As, Cr2 shares faces with 2 Cr, edges with 2 Cr and 4 Co, and corners with 12 Cr (Cr–As–Cr 128 to 131°). Through its 6 As, Cr3 shares faces with 2 Co, edges with 6 Cr, and corners with 8 Cr (Cr–As–Cr 129 to 131°) and 4 Co. Through its 6 As, Co shares faces with 2 Cr, edges with 4 Cr and 2 Co, and corners with 12 Cr.", "The formation energy is relative to antiferromagnetic bcc Cr, ferromagnetic fcc Co (lower in r²SCAN than its usual form) and black As (not its usual form).", "A non-collinear magnetic order, of which none was calculated, is likely to be lower.", "Against the structure on which the magnetic orders were first compared, the lowest one's relaxation strains the crystal by up to 3.7% and shifts atoms by up to 0.10 Å."]}, "run_times": {"relaxation_and_ground_state": ["The learned potential PET-OMat, first guess at the structure, which DFT may not use (8 atoms): 11 s on 4 vCPUs (Intel Xeon).", "r²SCAN single point, 2 runs (8 atoms): 14 s (90 k-points, spin-polarised) and 19 s (336 k-points, light settings) on 4 vCPUs (AMD EPYC).", "r²SCAN single point, 41 runs (spin-polarised): from 8 s (8 atoms, 360 k-points, light settings) to 1.9 min (16 atoms, 180 k-points, light settings) on 16 vCPUs (AMD EPYC), summing to 16 min.", "r²SCAN relaxation, 5 runs (spin-polarised): from 25 s (8 atoms, 280 k-points, 4 steps) to 52 s (16 atoms, 160 k-points, 7 steps) on 16 vCPUs (AMD EPYC), summing to 3.6 min.", "r²SCAN single point with band energies (8 atoms, 672 k-points, bands at 454 k-points, spin-polarised): 37 s on 16 vCPUs (AMD EPYC).", "Together these used 5.3 vCPU-hours."]}}